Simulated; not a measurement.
{"formula": "RhPoAt", "space_group": "C2/m", "property": "band gap", "method": {"name": "HSE06, without phonons or spin–orbit coupling, but for the values that name the coupling", "program": "dft", "known_error": "In our tests on 13 compounds of Ru, Rh or Os without moments, to which it gave under 2.3 eV, HSE06's gap was always wider than the measured one, by 0.35 eV on average."}, "notes": ["HSE06's band edges were sought on its k-mesh, at points where the ground state's bands lie at or near their edges, and where its own levels pointed to a narrower gap. So a place that symmetry doesn't fix is usually taken from those bands, and is only rough.", "The change that spin–orbit coupling makes to the gap is from HSE06 made self-consistent with it.", "Coordinates of k are in the reciprocal axes of the conventional cell.", "The remaining notes are on the crystal's structure and ground state.", "Nearly all the compounds of At and Po from which the hull is built are copies of like elements' compounds, so a missing competing phase is likelier than usual.", "Spin–orbit coupling, left out unless a result names it, is strong in At. In our r²SCAN tests it raised four astatides' formation energies by 0.2 eV per At atom, lowered KAtF₄'s by as much, and narrowed the astatides' gaps by up to 0.9 eV."], "caution": "Some of these results are doubtful; see the notes after them.", "structure": {"cell": {"a": 14.39, "b": 4.004, "c": 7.163, "beta": 120.09}, "sites": [["Rh", "4i", 0.2516, 0, 0.2461], ["Po", "4i", 0.3586, 0, 0.029], ["At", "4i", 0.1216, 0, 0.445]], "relaxed_in": "r²SCAN+rVV10", "starting_structure": "a guess, made by putting other elements into another crystal's structure, with its cell estimated from like compounds, by learned potentials and a fit to DFT's volumes"}, "values": {"band_gap_eV": 0.18, "gap_type": "indirect", "valence_top_at": "Γ", "conduction_bottom_at": "near k = (0.42, 0.25, 0.28)", "least_direct_gap_eV": 0.79, "least_direct_gap_at": "zone-boundary point k = (1, 0, −0.5)", "band_gap_with_spin_orbit_eV": 0.0}, "ground_state": {"method": "r²SCAN+rVV10", "program": "dft", "energy_above_hull_meV_per_atom": 0, "band_gap_eV": 0.0, "band_gap_with_spin_orbit_eV": 0.0, "magnetic_order": "none"}, "notes_on_the_results": {"notes": ["With the coupling, any gap is under 0.05 eV.", "The remaining notes are on the crystal's structure and ground state.", "The ground state's bands, in r²SCAN+rVV10, touch or overlap only slightly, and that functional can close a real gap.", "Spin–orbit coupling takes the ground state's density of states at the Fermi level from 0.04 to 0.28 per eV per atom."]}, "run_times": {"this_property": ["HSE06 single point with band energies, 6 runs (6 atoms): from 29 s (72 k-points, bands at 5 k-points) to 56 s (108 k-points, bands at 6 k-points) on 16 vCPUs, summing to 4.5 min.", "HSE06+SOC single point with band energies (6 atoms, 72 k-points, bands at 2 k-points): 5.7 min on 32 vCPUs (AMD EPYC).", "Together these used 4.2 vCPU-hours."]}}